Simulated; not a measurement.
{"material": "CaMo6S8", "space_group": "R-3 (148)", "method": "Plane-wave PAW DFT in our DFT code, on a perfect, fully ordered crystal, which may really be disordered, or stable only at another pressure or temperature. The main method, r²SCAN, relaxed it at 0 K within its space group, and searched its primitive cell for a lower electronic or magnetic state. Its Fermi surface is in r²SCAN, PBEsol, LAK (the meta-GGA of Lebeda, Aschebrock and Kümmel), HSE06 and r²SCAN with spin–orbit coupling, all from that structure and any moments, with no further search. Spin–orbit coupling is left out unless it's named. The interpolated bands were cut into sheets at a row of energies, for a thermal mean at 295 K, and Chambers's formula was summed over the electrons' semiclassical orbits on them, without magnetic breakdown. Except in any section on phonons, the scattering isn't calculated. Every state is assumed to have either the same mean free path λ or the same relaxation time, whose size then cancels from the weak-field Hall coefficient.", "definitions": "The Hall tensor R is that of E = (R B) × J, and is negative for electrons. Its mean is a third of its trace. The Hall density is 1/|eR|, from that mean, and counts the carriers only for a single round pocket. ρλ is the resistivity times an equal path, and its mean is that of the mean conductivity. The Hall mobility is the size of the mean R over the mean resistivity, so in an anisotropic metal it mixes directions. It's left out where the anisotropy is extreme, or puts it above the mobility for every choice of axes. The ballistic conductance is per area of the named plane. x lies along a, y in the plane of a and b, and z at right angles to both.", "tests": "Our tests, as shares of a Hall tensor's largest component (or of 0.5e-10 m³/C, if that is more), for assumed scattering: in the main method, finer meshes and sheets moved about 4,000 metals' tensors at 0 K by a median 0.3%, about one in 100 by over 10%, and the worst by 56%. Our own sum over the triangles stands in for the orbits where the usual sheets failed, where ρλ differs over tenfold between directions, or where the tensors at 0 and 295 K lie very far apart. In PBEsol, VASP with BoltzTraP2 repeated 131 cells of up to 8 atoms within a median 2.5% for equal paths and 5% for equal times, though a tenth were over about 20% off, and the worst 73%. The finer settings moved the mean transverse magnetoresistance at 100 T nm by a median 0.3% of itself and up to 20%, where it's over 0.001%. HSE06's k-mesh is twice as coarse as the others', and neither it nor the phonons' meshes were tested.", "lab_check": "Our Hall coefficients missed their lab check, which was fixed beforehand for equal paths. In 15 nonmagnetic compounds at room temperature, two of them silicides and none an aluminide, the main method's differed from the measured ones by a median 59%, with one sign wrong, and 5 of 14 elements' signs were wrong too. For equal times the compounds' differed by 57%, with no sign wrong. With the phonons' own scattering they differed by 39%, with no sign wrong, in the 14 that gave a value. Most of the measurements are of films or were read off figures, and three doubtful ones were left out. Other studies of three of our worst misses, which we looked for only afterwards, differ from those used by up to tenfold and lie nearer to ours, so these figures may overstate our errors up to twofold.", "series": ["Crystals in R-3 with 6 Mo, 2+6 S and 1 X in the primitive cell: Hall coefficients"], "doubts": ["Some of these results are doubtful; see the notes after them."], "with_the_phonons'_scattering": "Its phonons weren't calculated, so its stability is unchecked too.", "Hall_coefficient_at_295_K_for_assumed_scattering_1e-10_m3_C": {"r²SCAN": {"equal_mean_free_paths": {"field along a": 6.74, "field along c": 4.82, "mean": 6.1}, "equal_relaxation_times": {"field along a": 6.27, "field along c": 8.07, "mean": 6.87}}, "PBEsol": {"equal_mean_free_paths": {"field along a": 5.86, "field along c": 3.61, "mean": 5.11}, "equal_relaxation_times": {"field along a": 3.97, "field along c": 3.29, "mean": 3.74}}, "LAK": {"equal_mean_free_paths": {"field along a": 7.64, "field along c": 6.15, "mean": 7.14}, "equal_relaxation_times": {"field along a": 9.12, "field along c": 13.7, "mean": 10.6}}, "HSE06": {"equal_mean_free_paths": {"field along a": 11.5, "field along c": 8.89, "mean": 10.7}, "equal_relaxation_times": {"field along a": 14.7, "field along c": 19.7, "mean": 16.3}}, "r²SCAN with spin–orbit coupling": {"equal_mean_free_paths": {"field along a": 7.08, "field along c": 4.92, "mean": 6.36}, "equal_relaxation_times": {"field along a": 7.14, "field along c": 9.32, "mean": 7.87}}}, "its_mean_for_equal_paths": {"sign": "All 5 methods with a value have it positive, though they share that assumption.", "range_across_methods_1e-10_m3_C": 5.59, "as_percent_of_their_mean_size": 79.0}, "from_that_mean": {"r²SCAN": {"sign": "as of holes", "Hall_density_1e22_per_cm3": 1.02, "Hall_density_per_atom": 0.191, "Hall_mobility_for_each_nm_of_path_cm2_V_s": 1.73}, "PBEsol": {"sign": "as of holes", "Hall_density_1e22_per_cm3": 1.22, "Hall_density_per_atom": 0.229, "Hall_mobility_for_each_nm_of_path_cm2_V_s": 1.49}, "LAK": {"sign": "as of holes", "Hall_density_1e22_per_cm3": 0.874, "Hall_density_per_atom": 0.164, "Hall_mobility_for_each_nm_of_path_cm2_V_s": 1.97}, "HSE06": {"sign": "as of holes", "Hall_density_1e22_per_cm3": 0.586, "Hall_density_per_atom": 0.11, "Hall_mobility_for_each_nm_of_path_cm2_V_s": 2.5}, "r²SCAN with spin–orbit coupling": {"sign": "as of holes", "Hall_density_1e22_per_cm3": 0.982, "Hall_density_per_atom": 0.184, "Hall_mobility_for_each_nm_of_path_cm2_V_s": 1.72}}, "by_band_in_r²SCAN_for_equal_paths": {"about": "The bands near the Fermi level, upwards in energy, but for those with next to no part. Two that a screw axis sticks together on a face of the zone count as one.", "bands": [{"percent_of_the_conductivity": 0.1, "part_of_the_mean_Hall_coefficient_1e-10_m3_C": 0.064}, {"percent_of_the_conductivity": 56.4, "part_of_the_mean_Hall_coefficient_1e-10_m3_C": 10.1}, {"percent_of_the_conductivity": 43.6, "part_of_the_mean_Hall_coefficient_1e-10_m3_C": -4.07}]}, "magnetoresistance": {"about": "The rise of the resistivity in a field, in % and to no finer than 0.001, for equal paths. It depends only on the field times the path. A mean is over fields and currents along x, y and z. These values have no lab check.", "transverse_mean": {"r²SCAN": {"100 T nm": 1.5, "1000 T nm": 45.0}, "PBEsol": {"100 T nm": 1.4, "1000 T nm": 44.0}, "LAK": {"100 T nm": 1.5, "1000 T nm": 46.0}, "HSE06": {"100 T nm": 1.8, "1000 T nm": 53.0}, "r²SCAN with spin–orbit coupling": {"100 T nm": 1.3, "1000 T nm": 45.0}}, "longitudinal_mean": {"r²SCAN": {"100 T nm": 0.81, "1000 T nm": 23.0}, "PBEsol": {"100 T nm": 0.81, "1000 T nm": 24.0}, "LAK": {"100 T nm": 0.8, "1000 T nm": 22.0}, "HSE06": {"100 T nm": 0.8, "1000 T nm": 17.0}, "r²SCAN with spin–orbit coupling": {"100 T nm": 0.7, "1000 T nm": 23.0}}, "in_r²SCAN_at_100_T_nm": {"field along x": {"current along x": 0.93, "current along y": 1.6, "current along z": 2.0}, "field along y": {"current along x": 1.6, "current along y": 0.92, "current along z": 2.0}, "field along z": {"current along x": 0.87, "current along y": 0.87, "current along z": 0.58}}}, "Fermi_surface": {"r²SCAN": {"rho_lambda_1e-16_ohm_m2": {"along a": 39.7, "along c": 28.7, "mean": 35.2}, "mean_speed_1e5_m_s": 1.69, "ballistic_conductance_1e15_S_m2": {"(0001)": 0.24, "(10-10)": 0.197, "(11-20)": 0.194, "(10-11)": 0.214}}, "PBEsol": {"rho_lambda_1e-16_ohm_m2": {"along a": 37.7, "along c": 29.1, "mean": 34.3}, "mean_speed_1e5_m_s": 1.74, "ballistic_conductance_1e15_S_m2": {"(0001)": 0.241, "(10-10)": 0.206, "(11-20)": 0.203, "(10-11)": 0.219}}, "LAK": {"rho_lambda_1e-16_ohm_m2": {"along a": 41.7, "along c": 28.8, "mean": 36.3}, "mean_speed_1e5_m_s": 1.61, "ballistic_conductance_1e15_S_m2": {"(0001)": 0.237, "(10-10)": 0.188, "(11-20)": 0.186, "(10-11)": 0.208}}, "HSE06": {"rho_lambda_1e-16_ohm_m2": {"along a": 46.6, "along c": 36.2, "mean": 42.6}, "mean_speed_1e5_m_s": 2.0, "ballistic_conductance_1e15_S_m2": {"(0001)": 0.19, "(10-10)": 0.163, "(11-20)": 0.162, "(10-11)": 0.18}}, "r²SCAN with spin–orbit coupling": {"rho_lambda_1e-16_ohm_m2": {"along a": 41.3, "along c": 30.3, "mean": 36.9}, "mean_speed_1e5_m_s": 1.65, "ballistic_conductance_1e15_S_m2": {"(0001)": 0.228, "(10-10)": 0.188, "(11-20)": 0.185, "(10-11)": 0.204}}}, "at_0_K": {"Hall_coefficient_1e-10_m3_C": {"r²SCAN": {"equal_mean_free_paths": {"field along a": 9.36, "field along c": 4.94, "mean": 7.89}, "equal_relaxation_times": {"field along a": 6.4, "field along c": 6.64, "mean": 6.48}}, "HSE06": {"equal_mean_free_paths": {"field along a": 13.3, "field along c": 9.19, "mean": 11.9}, "equal_relaxation_times": {"field along a": 18.1, "field along c": 20.8, "mean": 19.0}}}, "largest_change_of_a_component_with_finer_meshes_and_sheets_in_r²SCAN": {"equal_mean_free_paths": {"1e-10_m3_C": 0.021, "percent_of_the_largest_component": 0.2}, "equal_relaxation_times": {"1e-10_m3_C": 0.018, "percent_of_the_largest_component": 0.3}}}, "copper_calculated_likewise": {"Hall_coefficient_at_295_K_1e-10_m3_C": {"with_the_phonons'_scattering": {"r²SCAN": -0.399, "PBEsol": -0.389, "RPBE": -0.477}, "equal_mean_free_paths": {"r²SCAN": -0.357, "PBEsol": -0.358, "LAK": -0.35, "HSE06": -0.375}, "equal_relaxation_times": {"r²SCAN": -0.452, "PBEsol": -0.453, "LAK": -0.444, "HSE06": -0.472}}, "transverse_magnetoresistance_at_100_T_nm_percent": {"r²SCAN": 0.027, "PBEsol": 0.027, "LAK": 0.027, "HSE06": 0.028}}, "structure_in_r²SCAN": {"conventional_cell": {"lengths_A": [9.2477, 9.2477, 11.3733], "angles_deg": [90.0, 90.0, 120.0]}, "primitive_vectors_A": [[4.6238, 2.6696, 3.7911], [-4.6238, 2.6696, 3.7911], [0.0, -5.3392, 3.7911]], "fractional_sites": [["Ca", 0.0, 0.0, 0.0], ["Mo", 0.418, 0.5595, 0.2298], ["Mo", 0.2298, 0.418, 0.5595], ["Mo", 0.5595, 0.2298, 0.418], ["Mo", 0.582, 0.4405, 0.7702], ["Mo", 0.7702, 0.582, 0.4405], ["Mo", 0.4405, 0.7702, 0.582], ["S", 0.2396, 0.2396, 0.2396], ["S", 0.7604, 0.7604, 0.7604], ["S", 0.2584, 0.6219, 0.8734], ["S", 0.8734, 0.2584, 0.6219], ["S", 0.6219, 0.8734, 0.2584], ["S", 0.7416, 0.3781, 0.1266], ["S", 0.1266, 0.7416, 0.3781], ["S", 0.3781, 0.1266, 0.7416]]}, "notes_on_the_results": {"doubts": ["In HSE06 the program warned of a possible lower state, with a gap or unpaired spins, though true metals can get that warning too. None was searched for."]}, "run_times": ["r²SCAN relaxation of the crystal, with a search for lower electronic states, in our DFT code (15 atoms): 212 s on 32 vCPUs (Intel Xeon).", "r²SCAN Fermi sheets at 295 K, with their orbits in a magnetic field, in our DFT code (15 atoms): 154 s on 16 vCPUs (Intel Xeon).", "r²SCAN Fermi sheets at 0 K, with their orbits in a magnetic field, in our DFT code, 2 runs (15 atoms): 50 to 130 s each on 16 vCPUs (Intel Xeon).", "PBEsol Fermi sheets at 295 K, with their orbits in a magnetic field, in our DFT code (15 atoms): 67 s on 16 vCPUs (Intel Xeon).", "LAK Fermi sheets at 295 K, with their orbits in a magnetic field, in our DFT code (15 atoms): 94 s on 16 vCPUs (AMD EPYC 9755).", "HSE06 Fermi sheets at 295 K, with their orbits in a magnetic field, in our DFT code (15 atoms): 229 s on 16 vCPUs (Intel Xeon).", "HSE06 Fermi sheets at 0 K, with their orbits in a magnetic field, in our DFT code (15 atoms): 58 s on 16 vCPUs (AMD EPYC).", "r²SCAN with spin–orbit coupling Fermi sheets at 295 K, with their orbits in a magnetic field, in our DFT code (15 atoms): 322 s on 16 vCPUs (Intel Xeon)."]}